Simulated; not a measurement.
{"material": "In₀.₅Ga₀.₅P/Ge on Ge(110)", "family": "junctions between semiconductors of different families", "design": {"substrate": "Ge", "face": "110", "first": "In0.5Ga0.5P", "second": "Ge"}, "junction": "In₀.₅Ga₀.₅P/Ge on Ge(110)", "substrate": "Ge", "face": "110", "method": "VASP. Each layer is strained to the substrate's lattice and relaxed in r²SCAN+rVV10. Its band edges are HSE06's, plus the shift that spin–orbit coupling gives the valence edge in r²SCAN. A superlattice of the two, relaxed in r²SCAN, lines them up. An alloy's conduction edge is the centre of its lowest unfolded valley. Its valence edge comes from the centre of its cell's three top levels, split again by the standard three-band formula, with its parents' calculated splitting under this strain and the cell's own strength of spin–orbit coupling.", "check_against_measurements": {"summary": "Against 14 measured junctions between families, the barrier for holes missed by 0.38 eV on average and by up to 0.75. Ten have germanium or its tin alloy as one side, six of them from one laboratory, and all ten steps came out too large in size. Only two join a III–V to a II–VI, and both came out about 0.2 eV too small. The other two, with silicon and copper chloride, came out 0.6 eV too small, and silicon-rich layers were left out of these rules after that was seen. Ten were measured on (001), where the offset depends on the interface's make-up, and all were calculated on (110). Barriers for electrons missed by 0.34 on average, their changes were no better than predicting none, and the gaps weren't scored.", "properties": {"barrier for holes": {"bar": "missed, with values 0.38 eV off on average against a bar of 0.34, though its error in a change is 0.17 where predicting no change has 0.49", "least_change_taken_as_resolved": "0.65 eV"}}, "failed": {"barrier for electrons": "an error in a change of 0.34 eV, against a bar of 0.17 and 0.33 for predicting no change"}}, "limits": "The atoms are at rest and the interfaces abrupt. Each layer is taken as coherent and uniform, whether or not it could be grown so. This method's gaps are mostly too small, by up to about 0.3 eV in cubic III–V compounds, 0.5 in cubic II–VI ones and 0.9 in ZnO, so it can close a narrow gap that is really open. Real interfaces between families mix and dope each other, which is left out. Against the centre of the top levels in cells of 256 atoms, in r²SCAN without spin–orbit coupling, an alloy's valence edge was mostly within 0.04 eV, but up to 0.12 too low in alloys of very unlike anions, whose highest, partly localised level lay up to 0.18 above it. The small cell also mixes the valleys, so the conduction edge can lie 0.3 eV above the cell's lowest level, and is then uncertain by about 0.1.", "definition": "A barrier is the step in energy that a carrier meets in passing from the first layer into the second, as the mean of the superlattice's two interfaces. For electrons it is the second layer's conduction edge less the first's, and for holes the first layer's valence edge less the second's.", "barriers_eV": {"HSE06": {"electrons": -0.229, "holes": -0.929}, "HSE06 with spin–orbit coupling": {"electrons": -0.229, "holes": -0.998}}, "alignment_as_calculated": "of type I, with both carriers in the second layer, though its smaller barrier is near enough to zero for the method's error to change the type", "first_layer": {"material": "In0.5Ga0.5P", "cell": "one special quasirandom structure of 32 atoms", "unstrained_a_by_Vegards_law_A": 5.66, "mean_strain_in_plane_percent": -0.18, "strain_along_growth_axis_percent": 0.04, "mean_tensile_stress_in_plane_GPa": -0.2, "mean_bond_lengths_A": {"Ga–P": 2.374, "In–P": 2.529}, "band_gap_eV": {"HSE06": 1.97, "HSE06 with spin–orbit coupling": 1.944}, "HSE06_valleys_above_conduction_edge_eV": {"Γ": [0.0], "X": [0.35, 0.35, 0.22], "Δ": [0.38, 0.38, 0.24], "L": [0.31, 0.31, 0.29, 0.29]}, "splitting_of_top_two_valence_bands_from_its_parents_under_this_strain_eV": 0.013, "small_cells_own_highest_level_above_the_valence_edge_eV": 0.016, "structure_before_relaxing": {"cell_A": [[7.99, 0.0, 0.0], [0.0, 11.3, 0.0], [0.0, 0.0, 8.013]], "symbols": ["In", "P", "In", "P", "Ga", "P", "In", "P", "In", "P", "In", "P", "In", "P", "Ga", "P", "Ga", "P", "In", "P", "Ga", "P", "Ga", "P", "In", "P", "Ga", "P", "Ga", "P", "Ga", "P"], "positions_A": [[0.0, 0.0, 1.002], [0.0, 1.412, 3.005], [1.998, 2.825, 3.005], [1.998, 4.238, 1.002], [0.0, 0.0, 5.008], [0.0, 1.412, 7.011], [1.998, 2.825, 7.011], [1.998, 4.238, 5.008], [0.0, 5.65, 1.002], [0.0, 7.062, 3.005], [1.998, 8.475, 3.005], [1.998, 9.888, 1.002], [0.0, 5.65, 5.008], [0.0, 7.062, 7.011], [1.998, 8.475, 7.011], [1.998, 9.888, 5.008], [3.995, 0.0, 1.002], [3.995, 1.412, 3.005], [5.993, 2.825, 3.005], [5.993, 4.238, 1.002], [3.995, 0.0, 5.008], [3.995, 1.412, 7.011], [5.993, 2.825, 7.011], [5.993, 4.238, 5.008], [3.995, 5.65, 1.002], [3.995, 7.062, 3.005], [5.993, 8.475, 3.005], [5.993, 9.888, 1.002], [3.995, 5.65, 5.008], [3.995, 7.062, 7.011], [5.993, 8.475, 7.011], [5.993, 9.888, 5.008]]}, "structure_after_relaxing": {"cell_A": [[7.99, 0.0, 0.0], [0.0, 11.3, 0.0], [0.0, 0.0, 8.008]], "symbols": ["In", "P", "In", "P", "Ga", "P", "In", "P", "In", "P", "In", "P", "In", "P", "Ga", "P", "Ga", "P", "In", "P", "Ga", "P", "Ga", "P", "In", "P", "Ga", "P", "Ga", "P", "Ga", "P"], "positions_A": [[-0.034, -0.051, 0.964], [0.003, 1.293, 3.113], [2.038, 2.772, 3.045], [1.993, 4.236, 1.005], [-0.038, -0.045, 5.041], [-0.108, 1.41, 6.895], [2.033, 2.776, 6.969], [2.108, 4.359, 5.007], [-0.042, 5.705, 0.96], [-0.111, 7.18, 3.0], [2.032, 8.53, 3.038], [2.106, 9.888, 0.894], [-0.036, 5.71, 5.042], [0.004, 7.293, 7.006], [2.037, 8.542, 6.972], [1.995, 9.995, 5.113], [4.034, -0.065, 0.965], [3.998, 1.182, 3.0], [5.957, 2.769, 3.04], [5.991, 4.115, 0.892], [4.027, -0.054, 5.036], [4.1, 1.297, 7.004], [5.953, 2.768, 6.97], [5.885, 4.236, 5.116], [4.032, 5.7, 0.965], [4.104, 7.062, 3.109], [5.954, 8.519, 3.038], [5.887, 9.78, 1.003], [4.036, 5.708, 5.042], [3.999, 7.175, 6.9], [5.961, 8.53, 6.976], [5.988, 9.885, 5.008]]}}, "second_layer": {"material": "Ge", "cell": "four atoms", "unstrained_a_by_Vegards_law_A": 5.65, "mean_strain_in_plane_percent": 0.0, "strain_along_growth_axis_percent": -0.0, "mean_tensile_stress_in_plane_GPa": -0.1, "mean_bond_lengths_A": {"Ge–Ge": 2.447}, "band_gap_eV": {"HSE06": 0.812, "HSE06 with spin–orbit coupling": 0.716}, "HSE06_valleys_above_conduction_edge_eV": {"L": [-0.0, -0.0, 0.0, 0.0], "Γ": [0.09], "Δ": [0.24, 0.24, 0.24], "X": [0.44, 0.44, 0.44]}, "r2SCAN_splitting_of_top_two_valence_bands_eV": 0.0, "structure_before_relaxing": {"cell_A": [[3.995, 0.0, 0.0], [0.0, 5.65, 0.0], [0.0, 0.0, 3.995]], "symbols": ["Ge", "Ge", "Ge", "Ge"], "positions_A": [[0.0, 0.0, 0.999], [0.0, 1.412, 2.996], [1.998, 2.825, 2.996], [1.998, 4.238, 0.999]]}, "structure_after_relaxing": {"cell_A": [[3.995, 0.0, 0.0], [0.0, 5.65, 0.0], [0.0, 0.0, 3.995]], "symbols": ["Ge", "Ge", "Ge", "Ge"], "positions_A": [[0.0, 0.0, 0.999], [0.0, 1.412, 2.996], [1.998, 2.825, 2.996], [1.998, 4.238, 0.999]]}}, "superlattice_before_relaxing": {"cell_A": [[7.99, 0.0, 0.0], [0.0, 11.3, 0.0], [0.0, 0.0, 31.997]], "symbols": ["In", "P", "In", "P", "Ga", "P", "In", "P", "In", "P", "In", "P", "In", "P", "Ga", "P", "Ga", "P", "In", "P", "Ga", "P", "Ga", "P", "In", "P", "Ga", "P", "Ga", "P", "Ga", "P", "In", "P", "In", "P", "Ga", "P", "In", "P", "In", "P", "In", "P", "In", "P", "Ga", "P", "Ga", "P", "In", "P", "Ga", "P", "Ga", "P", "In", "P", "Ga", "P", "Ga", "P", "Ga", "P", "Ge", "Ge", "Ge", "Ge", "Ge", "Ge", "Ge", "Ge", "Ge", "Ge", "Ge", "Ge", "Ge", "Ge", "Ge", "Ge", "Ge", "Ge", "Ge", "Ge", "Ge", "Ge", "Ge", "Ge", "Ge", "Ge", "Ge", "Ge", "Ge", "Ge", "Ge", "Ge", "Ge", "Ge", "Ge", "Ge", "Ge", "Ge", "Ge", "Ge", "Ge", "Ge", "Ge", "Ge", "Ge", "Ge", "Ge", "Ge", "Ge", "Ge", "Ge", "Ge", "Ge", "Ge", "Ge", "Ge", "Ge", "Ge", "Ge", "Ge", "Ge", "Ge", "Ge", "Ge"], "positions_A": [[7.957, 11.249, 0.964], [0.003, 1.293, 3.113], [2.038, 2.772, 3.045], [1.993, 4.236, 1.005], [7.952, 11.255, 5.041], [7.883, 1.41, 6.895], [2.033, 2.776, 6.969], [2.108, 4.359, 5.007], [7.948, 5.705, 0.96], [7.88, 7.18, 3.0], [2.032, 8.53, 3.038], [2.106, 9.888, 0.894], [7.955, 5.71, 5.042], [0.004, 7.293, 7.006], [2.037, 8.542, 6.972], [1.995, 9.995, 5.113], [4.034, 11.235, 0.965], [3.998, 1.182, 3.0], [5.957, 2.769, 3.04], [5.991, 4.115, 0.892], [4.027, 11.246, 5.036], [4.1, 1.297, 7.004], [5.953, 2.768, 6.97], [5.885, 4.236, 5.116], [4.032, 5.7, 0.965], [4.104, 7.062, 3.109], [5.954, 8.519, 3.038], [5.887, 9.78, 1.003], [4.036, 5.708, 5.042], [3.999, 7.175, 6.9], [5.961, 8.53, 6.976], [5.988, 9.885, 5.008], [7.957, 11.249, 8.972], [0.003, 1.293, 11.121], [2.038, 2.772, 11.053], [1.993, 4.236, 9.013], [7.952, 11.255, 13.049], [7.883, 1.41, 14.903], [2.033, 2.776, 14.977], [2.108, 4.359, 13.015], [7.948, 5.705, 8.968], [7.88, 7.18, 11.008], [2.032, 8.53, 11.046], [2.106, 9.888, 8.902], [7.955, 5.71, 13.05], [0.004, 7.293, 15.014], [2.037, 8.542, 14.98], [1.995, 9.995, 13.121], [4.034, 11.235, 8.973], [3.998, 1.182, 11.008], [5.957, 2.769, 11.048], [5.991, 4.115, 8.9], [4.027, 11.246, 13.044], [4.1, 1.297, 15.012], [5.953, 2.768, 14.978], [5.885, 4.236, 13.124], [4.032, 5.7, 8.973], [4.104, 7.062, 11.117], [5.954, 8.519, 11.046], [5.887, 9.78, 9.011], [4.036, 5.708, 13.05], [3.999, 7.175, 14.908], [5.961, 8.53, 14.984], [5.988, 9.885, 13.016], [7.99, 0.0, 17.015], [7.99, 1.412, 19.012], [1.998, 2.825, 19.012], [1.998, 4.238, 17.015], [7.99, 0.0, 21.01], [7.99, 1.412, 23.007], [1.998, 2.825, 23.007], [1.998, 4.238, 21.01], [7.99, 0.0, 25.005], [7.99, 1.412, 27.003], [1.998, 2.825, 27.003], [1.998, 4.238, 25.005], [7.99, 0.0, 29.0], [7.99, 1.412, 30.998], [1.998, 2.825, 30.998], [1.998, 4.238, 29.0], [7.99, 5.65, 17.015], [7.99, 7.062, 19.012], [1.998, 8.475, 19.012], [1.998, 9.888, 17.015], [7.99, 5.65, 21.01], [7.99, 7.062, 23.007], [1.998, 8.475, 23.007], [1.998, 9.888, 21.01], [7.99, 5.65, 25.005], [7.99, 7.062, 27.003], [1.998, 8.475, 27.003], [1.998, 9.888, 25.005], [7.99, 5.65, 29.0], [7.99, 7.062, 30.998], [1.998, 8.475, 30.998], [1.998, 9.888, 29.0], [3.995, 0.0, 17.015], [3.995, 1.412, 19.012], [5.993, 2.825, 19.012], [5.993, 4.238, 17.015], [3.995, 0.0, 21.01], [3.995, 1.412, 23.007], [5.993, 2.825, 23.007], [5.993, 4.238, 21.01], [3.995, 0.0, 25.005], [3.995, 1.412, 27.003], [5.993, 2.825, 27.003], [5.993, 4.238, 25.005], [3.995, 0.0, 29.0], [3.995, 1.412, 30.998], [5.993, 2.825, 30.998], [5.993, 4.238, 29.0], [3.995, 5.65, 17.015], [3.995, 7.062, 19.012], [5.993, 8.475, 19.012], [5.993, 9.888, 17.015], [3.995, 5.65, 21.01], [3.995, 7.062, 23.007], [5.993, 8.475, 23.007], [5.993, 9.888, 21.01], [3.995, 5.65, 25.005], [3.995, 7.062, 27.003], [5.993, 8.475, 27.003], [5.993, 9.888, 25.005], [3.995, 5.65, 29.0], [3.995, 7.062, 30.998], [5.993, 8.475, 30.998], [5.993, 9.888, 29.0]]}, "superlattice_after_relaxing": {"cell_A": [[7.99, 0.0, 0.0], [0.0, 11.3, 0.0], [0.0, 0.0, 31.997]], "symbols": ["In", "P", "In", "P", "Ga", "P", "In", "P", "In", "P", "In", "P", "In", "P", "Ga", "P", "Ga", "P", "In", "P", "Ga", "P", "Ga", "P", "In", "P", "Ga", "P", "Ga", "P", "Ga", "P", "In", "P", "In", "P", "Ga", "P", "In", "P", "In", "P", "In", "P", "In", "P", "Ga", "P", "Ga", "P", "In", "P", "Ga", "P", "Ga", "P", "In", "P", "Ga", "P", "Ga", "P", "Ga", "P", "Ge", "Ge", "Ge", "Ge", "Ge", "Ge", "Ge", "Ge", "Ge", "Ge", "Ge", "Ge", "Ge", "Ge", "Ge", "Ge", "Ge", "Ge", "Ge", "Ge", "Ge", "Ge", "Ge", "Ge", "Ge", "Ge", "Ge", "Ge", "Ge", "Ge", "Ge", "Ge", "Ge", "Ge", "Ge", "Ge", "Ge", "Ge", "Ge", "Ge", "Ge", "Ge", "Ge", "Ge", "Ge", "Ge", "Ge", "Ge", "Ge", "Ge", "Ge", "Ge", "Ge", "Ge", "Ge", "Ge", "Ge", "Ge", "Ge", "Ge", "Ge", "Ge", "Ge", "Ge"], "positions_A": [[7.966, 11.212, 1.002], [0.003, 1.161, 3.196], [2.039, 2.622, 3.038], [1.997, 4.077, 0.967], [7.951, 11.114, 5.107], [7.882, 1.277, 6.95], [2.029, 2.648, 6.964], [2.108, 4.229, 4.992], [7.971, 5.603, 0.96], [7.883, 7.043, 3.03], [2.029, 8.391, 3.062], [2.093, 9.803, 0.935], [7.953, 5.575, 5.074], [0.003, 7.148, 7.045], [2.032, 8.402, 7.0], [1.994, 9.852, 5.143], [4.015, 11.181, 1.0], [3.995, 1.038, 3.073], [5.954, 2.619, 3.078], [5.991, 4.043, 0.971], [4.025, 11.102, 5.093], [4.096, 1.169, 7.039], [5.952, 2.635, 6.993], [5.882, 4.106, 5.141], [4.012, 5.607, 1.003], [4.099, 6.931, 3.166], [5.954, 8.382, 3.062], [5.894, 9.727, 1.057], [4.034, 5.578, 5.093], [3.997, 7.036, 6.955], [5.962, 8.388, 7.001], [5.988, 9.744, 5.039], [7.959, 11.121, 9.03], [0.004, 1.161, 11.185], [2.043, 2.632, 11.057], [1.991, 4.097, 9.017], [7.954, 11.109, 13.108], [7.892, 1.296, 14.966], [2.012, 2.739, 15.021], [2.109, 4.238, 12.996], [7.948, 5.568, 9.015], [7.88, 7.054, 11.053], [2.032, 8.398, 11.062], [2.104, 9.755, 8.923], [7.958, 5.572, 13.09], [0.002, 7.125, 15.096], [2.02, 8.434, 15.046], [1.996, 9.842, 13.148], [4.032, 11.099, 8.997], [3.999, 1.04, 11.03], [5.955, 2.632, 11.059], [5.988, 3.982, 8.922], [4.028, 11.101, 13.062], [4.09, 1.268, 14.956], [5.973, 2.72, 15.027], [5.892, 4.108, 13.118], [4.027, 5.565, 9.03], [4.107, 6.939, 11.171], [5.955, 8.393, 11.047], [5.889, 9.65, 9.022], [4.038, 5.575, 13.105], [3.999, 7.044, 14.992], [5.976, 8.432, 15.007], [5.992, 9.737, 13.015], [7.972, 0.053, 16.969], [7.989, 1.549, 18.935], [1.994, 2.976, 19.008], [1.993, 4.376, 17.021], [7.993, 0.141, 20.947], [7.991, 1.547, 22.954], [1.999, 2.958, 23.008], [1.997, 4.363, 21.015], [7.99, 0.135, 24.953], [7.991, 1.551, 26.944], [1.996, 2.966, 26.997], [1.999, 4.378, 24.997], [7.992, 0.146, 28.937], [7.987, 1.506, 30.949], [2.021, 2.87, 30.962], [2.006, 4.37, 29.006], [7.967, 5.759, 17.011], [7.981, 7.201, 18.99], [1.995, 8.614, 18.989], [2.006, 9.955, 16.951], [7.992, 5.78, 20.979], [7.99, 7.205, 22.966], [2.0, 8.616, 22.985], [1.998, 10.022, 20.985], [7.989, 5.788, 24.956], [7.992, 7.187, 26.954], [1.996, 8.605, 26.985], [1.998, 10.024, 24.988], [7.993, 5.791, 28.956], [7.992, 7.202, 30.937], [2.018, 8.579, 30.932], [2.001, 10.042, 28.97], [4.013, 0.059, 16.98], [3.996, 1.561, 18.94], [5.996, 2.975, 18.982], [5.992, 4.289, 16.926], [3.991, 0.143, 20.952], [3.995, 1.544, 22.968], [5.991, 2.958, 22.988], [5.993, 4.369, 20.991], [3.997, 0.137, 24.977], [3.997, 1.558, 26.975], [5.996, 2.967, 26.991], [5.993, 4.375, 24.984], [3.995, 0.148, 28.973], [4.005, 1.424, 31.057], [5.974, 2.871, 30.946], [5.987, 4.379, 28.999], [4.014, 5.752, 16.975], [4.001, 7.204, 18.959], [5.992, 8.616, 19.007], [5.984, 9.923, 16.952], [3.993, 5.779, 20.954], [3.996, 7.2, 22.95], [5.991, 8.618, 22.991], [5.991, 10.034, 20.993], [3.997, 5.789, 24.949], [3.996, 7.198, 26.943], [5.997, 8.606, 27.01], [5.994, 10.02, 25.003], [3.995, 5.79, 28.933], [3.996, 7.165, 30.932], [5.975, 8.577, 30.983], [5.991, 10.044, 29.007]]}, "run_times": ["r²SCAN+rVV10 relaxation of a strained layer in VASP, 2 runs (4 to 32 atoms): 65 to 1,889 s each on 16 vCPUs (AMD EPYC, Intel Xeon).", "r²SCAN and HSE06 levels of a strained layer in VASP, 2 runs (4 to 32 atoms): 246 to 1,858 s each on 16 vCPUs (AMD EPYC, Intel Xeon).", "r²SCAN levels of a strained layer, without and with spin–orbit coupling, in VASP, 2 runs (4 to 32 atoms): 62 to 525 s each on 16 vCPUs (AMD EPYC, Intel Xeon).", "r²SCAN relaxation of the superlattice in VASP (128 atoms): 2,973 s on 60 vCPUs (AMD EPYC)."]}